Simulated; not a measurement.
{"formula": "Y2RhIrZn", "space_group": "Imm2", "property": "optical response and colour of a metal", "method": {"name": "r²SCAN", "program": "dft", "known_error": "In our tests on 21 metals, its reflectance near 633 nm missed the measured one by 4 percentage points in the median, but by 19 to 28 in copper, TiN and AuAl₂, and in an earlier test by 38 in VN."}, "notes": ["The spectrum is that of independent particles, without local fields or spin–orbit coupling. The free electrons' damping isn't calculated, but taken as 0.1 eV. The transitions between bands are smeared by 0.1 eV, and their lifetimes, which would smooth peaks and dips, are left out.", "A reflectance is a flat surface's at normal incidence, and the colour is that of its mirror reflection in daylight. They and ε are means over polarisations. The film is free-standing and has that mean ε, and the sunlight is AM1.5G. The sphere is far smaller than the wavelength, and a value for a range is a mean over photon energy. The dip is the lowest clear local minimum from 390 to 750 nm, and its place is only rough.", "The lowest plasmon is taken as the first energy at which ε₁ rises through zero with an ε₂ under 2, or under 5 if that zero is sharp. The strongest peak of energy loss can lie far higher. Over 8 eV ε₁ often grazes zero, so the plasmon can be many eV wide, and another zero could have counted. Its energy hasn't been tested against measurement."], "structure": {"cell": {"a": 4.108, "b": 8.245, "c": 5.858}, "sites": [["Y", "4d", 0, 0.2978, 0], ["Rh", "2a", 0, 0, 0.2608], ["Ir", "2a", 0, 0, 0.7306], ["Zn", "2b", 0, 0.5, 0.4961]], "relaxed_in": "r²SCAN", "starting_structure": "a calculated one from the Open Quantum Materials Database"}, "values": {"unscreened_plasma_energy_of_free_electrons_eV": 4.11, "least_unscreened_plasma_energy_over_polarisations_eV": 3.45, "polarisation_of_plasmon_and_onset": "along a", "lowest_plasmon_eV": 12.36, "interband_onset_eV": null, "reflectance_percent": {"450 nm": 45, "550 nm": 45, "633 nm": 49, "650 nm": 49}, "permittivity_at_633_nm": {"ε1": 0.76, "ε2": 15}, "dip_in_reflectance": {"wavelength_nm": 490, "reflectance_percent": 44}, "interband_ε2": {"0.5 eV": 32, "0.75 eV": 38, "1 eV": 37, "1.25 eV": 21, "1.5 eV": 16, "2 eV": 14, "3 eV": 15, "5 eV": 6.7}, "colour_CIELAB": {"L*": 73, "a*": 3, "b*": 0, "C*": 3}, "sunlight_absorbed_by_an_opaque_piece_percent": 46, "daylight_through_a_10_nm_film_percent": 33, "width_of_hyperbolic_range_eV": 0.0, "absorption_of_a_small_sphere_in_water_um2_per_um3": {"400 to 700 nm": 15, "700 to 1350 nm": 6.2}, "mean_interband_ε2_from_800_to_2500_nm": 30}, "ground_state": {"method": "r²SCAN", "program": "dft", "energy_above_hull_meV_per_atom": 0, "magnetic_order": "none"}, "notes_on_the_results": {"notes": ["The free electrons' plasma energy is 4.11 eV (5.2 along a, 3.4 along b and 3.5 along c). The plasmon is given for light polarised along a, where the crystal conducts best. That polarisation's ε₁ first rises through zero at 2.49 eV, but with an ε₂ of 10 that is too damped to count as a plasmon. The lowest zero that is sharp, or has little loss, is the plasmon at 12.36 eV.", "Up to 8 eV, the mean ε₂ of the transitions between bands has local peaks of 43 at 0.9 eV and 17 at 3.4 eV. For light polarised along a, the ε₂ of the transitions between bands is already over 1 at 0.3 eV, the lowest energy that is looked at, so no onset is given. A clear window, in which it stays under 1 just above the plasmon, is looked for only where the plasmon lies under 5 eV.", "At 633 nm, by axis, ε is −6.2 + 15i along a, 4.2 + 12i along b and 4.3 + 17i along c. Depending on the polarisation, it reflects 59% along a, 40% along b and 47% along c, a contrast of 19 points.", "The absorption of a small sphere of it in water has no strong, clear peak between 0.5 and 5 eV, but rises to 75 μm² per μm³ by 5 eV. The sphere's plasmon needs ε₁ near −3.5 and a small ε₂.", "From 1.21 eV to 2.49 eV, ε₁ is negative for one polarisation and positive for another, and that is the widest of several such stretches. But to count as hyperbolic it has to be larger in size than ε₂ in both, and no such range is 0.05 eV wide. Within that stretch it comes nearest at 2.08 eV, where ε is −5.4 + 13i along a, 4.8 + 11i along b and 5.4 + 16i along c."]}, "run_times": {"this_property": ["r²SCAN single point with independent-particle optics (5 atoms, 576 k-points, 288-point k-mesh for the optics, 85 bands, k·p interpolation between the k-points): 70 s on 4 vCPUs (AMD EPYC)."]}}